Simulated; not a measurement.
{"formula": "Cs2CoU3O12", "space_group": "R-3m", "property": "band gap", "method": {"name": "HSE06, without phonons or spin–orbit coupling, but for the values that name the coupling", "program": "dft", "known_error": "In our tests on 44 magnetic insulators of 3d metals, HSE06 missed the measured gap, mostly an edge of absorption, by 0.7 eV on average, and was usually too wide."}, "notes": ["Whether the gap is direct is judged in the zone of the magnetic cell, which is twice as large as the crystal's primitive cell and folds its bands.", "That is with the moments along c, and is only an estimate, since a magnet's band edges may be other states in the two methods.", "The remaining notes are on the crystal's structure and ground state.", "r²SCAN+U can choose the wrong magnetic order, or give one to a crystal that really has none."], "caution": "The crystal's structure or ground state is in some doubt; see the notes after the results.", "structure": {"cell": {"a": 7.841, "c": 17.358}, "sites": [["Cs", "6c", 0, 0, 0.372], ["Co", "3a", 0, 0, 0], ["U", "9d", 0.5, 0, 0.5], ["O", "18h", 0.1139, 0.8861, 0.9399], ["O", "18h", 0.1272, 0.8728, 0.1991]], "relaxed_in": "r²SCAN+U (U = 2.3 eV on Co and 1 eV on uranium)", "starting_structure": "a calculated one from the Alexandria database"}, "values": {"band_gap_eV": 2.28, "gap_type": "indirect", "least_direct_gap_eV": 2.34, "band_gap_with_spin_orbit_eV": 1.94, "sizes_of_the_largest_moments_within_atomic_spheres_μB": {"Co": 1.02}}, "ground_state": {"method": "r²SCAN+U", "program": "dft", "energy_above_hull_meV_per_atom": 65, "band_gap_eV": 1.36, "band_gap_with_spin_orbit_eV": 1.02, "magnetic_order": "antiferromagnetic"}, "notes_on_the_results": {"notes": ["The gap with spin–orbit coupling is HSE06's, less the 0.34 eV that the coupling takes from the gap in r²SCAN+U on this structure.", "The remaining notes are on the crystal's structure and ground state.", "The spins lie 7.3 Å or more apart and hardly couple, so they would be paramagnetic at all but the lowest temperatures.", "The ground state's band edges weren't searched for again with spin–orbit coupling, so its gap with that may be too wide."]}, "run_times": {"this_property": ["HSE06 single point with band energies (36 atoms, 12 k-points, bands at 7 k-points, spin-polarised): 32 min on 16 vCPUs (Intel Xeon)."]}}